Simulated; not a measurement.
{"formula": "Sr2MnHfS5", "space_group": "Cmc2_1", "property": "dielectric response", "method": {"name": "r²SCAN finite displacements for the vibrations and the Born charges, by forces and Berry phases, and PBEsol+U (U = 3.9 eV on Mn) perturbation theory for the electronic permittivity, at 0 K, in its magnetic order and averaged over that order's domains", "program": "dft", "known_error": "In our tests on magnetic insulators, nearly all with a U, PBEsol's electronic permittivity on its own structures was typically 17% above the measured one (17 crystals, whose mean errors ran from 5 to 40%), and in CrN, where it stood in as it does here, both permittivities were about 35% above those of one measured film."}, "notes": ["The indices and the reflectance, at normal incidence, hold well below the gap and above the vibrations, and the polarisability is by Clausius and Mossotti's relation. A single permittivity is a mean over directions, and the single index and the reflectance follow from the mean electronic permittivity. The principal indices are listed lowest first, and the birefringence is their spread.", "Tensors have x along a and y in the plane of a and b, and a Born tensor is that of the atom at its site's listed position, with a row for each direction of the field. An element's sites are numbered in the structure's order.", "The listed frequencies are harmonic, at Γ and transverse, with each degenerate set given once. Stability away from Γ wasn't calculated.", "The static permittivity is for a cell that keeps its shape, so it leaves out any part from a piezoelectric strain.", "The values leave out spin–orbit coupling.", "The remaining notes are on the crystal's structure and ground state.", "r²SCAN can choose the wrong magnetic order, or give one to a crystal that really has none."], "caution": "Some of these results are doubtful; see the notes after them.", "values": {"static_permittivity": 22.3, "electronic_permittivity": 6.47, "ionic_permittivity": 15.9, "refractive_index": 2.54, "principal_refractive_indices": [2.401, 2.562, 2.659], "birefringence": 0.258, "reflectance_below_the_gap": 0.19, "electronic_polarisability_Å3_per_formula_unit": 32.3, "static_permittivity_tensor": [[34.3, 0, 0], [0, 15.1, 0], [0, 0, 17.5]], "electronic_permittivity_tensor": [[7.07, 0, 0], [0, 6.56, 0], [0, 0, 5.76]], "born_charges_e": [{"site": "Sr1", "mean": 2.66, "tensor": [[2.31, 0, 0], [0, 2.92, 0.52], [0, 0.42, 2.75]]}, {"site": "Sr2", "mean": 2.61, "tensor": [[2.39, 0, 0], [0, 2.62, -0.51], [0, 0.02, 2.81]]}, {"site": "Mn", "mean": 1.67, "tensor": [[1.69, 0, 0], [0, 1.74, 0.43], [0, 0.33, 1.58]]}, {"site": "Hf", "mean": 4.94, "tensor": [[6.82, 0, 0], [0, 5.08, 0.11], [0, -0.11, 2.92]]}, {"site": "S1", "mean": -2.13, "tensor": [[-2.07, 0, 0], [0, -2.93, -0.14], [0, -0.14, -1.37]]}, {"site": "S2", "mean": -2.61, "tensor": [[-3.9, 0, 0], [0, -1.46, 0.01], [0, -0.05, -2.46]]}, {"site": "S3", "mean": -2.43, "tensor": [[-3.39, 0, 0], [0, -1.84, 0.04], [0, -0.02, -2.04]]}, {"site": "S4", "mean": -2.46, "tensor": [[-1.89, 0, 0], [0, -3.54, -0.13], [0, -0.11, -1.96]]}, {"site": "S5", "mean": -2.26, "tensor": [[-1.96, 0, 0], [0, -2.59, -0.09], [0, -0.12, -2.23]]}], "infrared_active_frequencies_cm-1": [41, 54, 59, 66, 70, 73, 89, 90, 94, 104, 105, 107, 113, 116, 127, 142, 149, 162, 189, 192, 193, 207, 211, 215, 218, 222, 228, 237, 241, 247, 255, 270, 273, 278, 290, 294, 296, 321, 324, 326, 335, 358], "permittivity_that_each_adds": [1.47, 3.25, 0.23, 0.01, 0.06, 0.04, 1.09, 1.69, 0.18, 0.17, 0.01, 0.0, 0.07, 0.03, 0.09, 3.51, 0.02, 0.0, 0.28, 0.39, 0.02, 0.19, 0.31, 0.49, 0.9, 0.71, 0.02, 0.08, 0.04, 0.01, 0.13, 0.0, 0.09, 0.02, 0.01, 0.0, 0.01, 0.09, 0.02, 0.02, 0.09, 0.01], "other_optical_frequencies_cm-1": [39, 68, 86, 95, 157, 197, 212, 221, 321], "highest_polar_longitudinal_frequency_cm-1": 360}, "structure": {"cell": {"a": 3.903, "b": 17.074, "c": 12.56}, "sites": [["Sr", "4a", 0, 0.1006, 0], ["Sr", "4a", 0, 0.1276, 0.3618], ["Mn", "4a", 0, 0.4412, 0.2281], ["Hf", "4a", 0, 0.2136, 0.6496], ["S", "4a", 0, 0.0641, 0.6208], ["S", "4a", 0, 0.2787, 0.0122], ["S", "4a", 0, 0.302, 0.286], ["S", "4a", 0, 0.3579, 0.6728], ["S", "4a", 0, 0.5009, 0.3945]], "relaxed_in": "r²SCAN", "starting_structure": "a calculated one from the Alexandria database"}, "ground_state": {"method": "r²SCAN", "program": "dft", "energy_above_hull_meV_per_atom": 24, "magnetic_order": "antiferromagnetic"}, "notes_on_the_results": {"notes": ["Perturbation theory here doesn't take r²SCAN with spin, so the electronic permittivity is PBEsol+U's, on the same structure. HSE06 gave no electronic permittivity. One of its runs stopped before its end. So PBEsol stood in for HSE06, with a U of 3.9 eV on Mn. In our tests PBEsol+U's value was 8 to 34% above HSE06's in seven magnets, and 81% in one with a narrow gap, so it doesn't compare well with another crystal's in HSE06.", "Of the 15.9 that the ions add to the mean permittivity, 3.51 comes from the vibration at 142 cm⁻¹ (kinetic energy 83% S and 11% Mn), 3.25 from that at 54 cm⁻¹ (62% Hf and 29% Sr) and 1.69 from that at 90 cm⁻¹ (46% Mn, 28% S and 21% Sr). The lowest vibration that adds 0.1 or more is at 41 cm⁻¹ (40% Hf, 28% Sr and 25% S), and adds 1.47. The polar vibrations' mean frequency, weighted by what each adds and taken over inverse squares, is 76 cm⁻¹.", "The lowest optical vibration's kinetic energy is 83% Hf, and the highest one's 62% S and 37% Mn.", "With so narrow a gap the electronic permittivity can be far off.", "For comparison, the crystal was relaxed again and calculated wholly in PBEsol, with a U of 3.9 eV on Mn. Its volume there is 3.4% smaller. Its gap on the k-mesh is then 1.07 eV. That gives a mean electronic permittivity of 6.75 and a static one of 23.8, with the lowest vibration at 37 cm⁻¹. That relaxation, and any run in PBEsol with phonons or Berry phases, count in this record's times, but not in its values.", "The remaining notes are on the crystal's structure and ground state.", "Without a U, the gap in r²SCAN of a compound with moments on an open d shell can be several times too narrow."]}, "run_times": {"this_property": ["r²SCAN finite-difference Γ-point phonons with their ground state (36 atoms, 36 k-points, spin-polarised): 2.5 h on 16 vCPUs (Intel Xeon).", "r²SCAN single point with Berry-phase polarisation, 55 runs (36 atoms, 75 k-points, spin-polarised): 91 s to 6.2 min each on 16 vCPUs, summing to 3.1 h.", "HSE06 single point (36 atoms, 12 k-points, spin-polarised): 2.5 min on 16 vCPUs (AMD EPYC).", "HSE06 DFPT permittivity and Born charges with their ground state, unfinished (36 atoms, 12 k-points, spin-polarised): 10 h on 32 vCPUs (Intel Xeon).", "PBEsol+U single point (36 atoms, 12 k-points, spin-polarised): 64 s on 4 vCPUs (AMD EPYC).", "PBEsol+U single point, 2 runs (36 atoms, spin-polarised): 51 s (60 k-points) and 87 s (48 k-points) on 16 vCPUs.", "PBEsol+U single point with band energies, 5 runs (36 atoms, spin-polarised): from 67 s (60 k-points, bands at 10 k-points) to 3.2 min (48 k-points, bands at 63 k-points) on 16 vCPUs, summing to 10 min.", "PBEsol+U DFPT permittivity and Born charges with their ground state (36 atoms, 36 k-points, further k-points of its own for the field's response, spin-polarised): 9.5 min on 16 vCPUs (Intel Xeon).", "PBEsol+U relaxation (36 atoms, 12 k-points, spin-polarised, 8 steps): 40 s on 16 vCPUs (AMD EPYC).", "PBEsol+U DFPT Γ-point phonons, permittivity and Born charges with their ground state (36 atoms, 36 k-points, further k-points of its own for the field's response, spin-polarised): 23 min on 16 vCPUs (AMD EPYC).", "Together these used 422 vCPU-hours."]}}